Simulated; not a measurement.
{"formula": "Ag3F4", "space_group": "I-42d", "property": "piezoelectric response", "method": {"name": "r²SCAN, from the Berry phases and stresses of strained cells, the Born charges and the vibrations at Γ, at 0 K, with those charges from Berry phases, and with the electronic permittivity in HSE06, in its magnetic order", "program": "dft", "known_error": "In our tests of r²SCAN on three crystals like wurtzite, d₃₃ was 2 to 20% from the measured one, and a soft crystal's coefficients, or those whose electrons' and atoms' parts largely cancel, can be much further off; none of those tests was on a magnet."}, "notes": ["Perturbation theory here doesn't take r²SCAN with spin, so the electronic permittivity, on which k² and g rest in part, is HSE06's. In our tests HSE06's electronic permittivity was 5% below the measured one in MnO, and 7 to 25% below PBEsol+U's in four oxides.", "The coefficients are the independent ones of one domain, in Voigt's notation, with x along a and y in the plane of a and b. e is for a held strain, and d for a free crystal. Both change sign in the inverted crystal.", "The remaining notes are on the crystal's structure and ground state.", "r²SCAN can choose the wrong magnetic order, or give one to a crystal that really has none."], "caution": "The crystal's structure or ground state is in some doubt; see the notes after the results.", "values": {"largest_longitudinal_e_C_per_m2": 0.11, "largest_longitudinal_d_pC_per_N": 6.6, "largest_shear_d_pC_per_N": 13.9, "size_of_hydrostatic_d_pC_per_N": 0.0, "largest_longitudinal_g_mV_m_per_N": 60.8, "largest_thickness_coupling_k2_percent": 0.1, "largest_shear_thickness_coupling_k2_percent": 1.4, "largest_clamped_film_e31f_C_per_m2": 0.19, "largest_harvesting_figure_GPa": 0.25, "e_C_per_m2": {"e14": 0.08, "e36": 0.14}, "d_pC_per_N": {"d14": 13.9, "d36": 6.4}, "elastic_constants_GPa": {"C11": 102, "C12": 48.7, "C13": 42.4, "C33": 70.4, "C44": 5.5, "C66": 21.9}}, "structure": {"cell": {"a": 6.901, "c": 7.927}, "sites": [["Ag", "4a", 0, 0, 0], ["Ag", "8d", 0.4206, 0.25, 0.125], ["F", "16e", 0.0574, 0.1974, 0.2948]], "relaxed_in": "r²SCAN", "starting_structure": "a guess, made by putting other elements into another crystal's structure, and relaxing or resizing it with learned potentials"}, "ground_state": {"method": "r²SCAN", "program": "dft", "energy_above_hull_meV_per_atom": 0, "magnetic_order": "ferromagnetic"}, "notes_on_the_results": {"notes": ["The longitudinal e is largest in size along (x, y, z) = (0.58, 0.58, 0.58), at +0.11 C/m². Of that, +0.23 comes from the electrons with the atoms held, and −0.12 from the atoms' shifts, to which the vibration at 238 cm⁻¹ (91% F, by kinetic energy) gives −0.06.", "A plate's most nearly longitudinal thickness vibration has a coupling k² of up to 0.1%, with the plate's normal along (x, y, z) = (0.56, 0.56, 0.60). Along it, the static permittivity with the cell held is 13.4, and the stiffness against stretching is 74 GPa. A shear thickness vibration's k² is up to 1.4%, with the normal along the lattice's [110]. Its motion is along (x, y, z) = (0.00, 0.00, 1.00), with an e of 0.08 C/m² in size and a stiffness at zero field of 5.5 GPa. The static permittivity along that normal is 8.7.", "In a film that its substrate holds in the plane, the transverse coefficient e₃₁,f, which is the charge on its faces for a stretch in the plane, is up to 0.19 C/m² in size, with the film's normal along (x, y, z) = (0.33, 0.33, 0.88). With that normal, e₃₁,f is −0.19 C/m² for a stretch along (x, y, z) = (0.71, −0.71, 0.00), against −0.04 for one across that. Of the −0.19, −0.21 comes from the electrons with the atoms held, and +0.02 from the atoms' shifts. The harvesting figure e₃₁,f²/ε is up to 0.25 GPa, with the normal along (x, y, z) = (0.47, 0.82, 0.33), where e₃₁,f is 0.15 C/m² in size and the film's relative permittivity is 10.1.", "In size, the largest longitudinal d is 6.6 pC/N, along (x, y, z) = (0.58, 0.58, 0.58). The largest voltage coefficient g of a plate with electrodes on its faces, which is d over the free crystal's permittivity, both along its normal, is 60.8 mV m/N, along (x, y, z) = (0.63, 0.63, 0.46). The largest shear coefficient of any cut is 13.9 pC/N in size, with the field along a, and the shear in the plane normal to the field. The crystal isn't polar, so an equal pressure on all sides gives no polarisation.", "For comparison, the crystal was relaxed again and calculated wholly in PBEsol, with a U of 5 eV on Ag. Its volume there is 0.2% smaller. Its gap on the k-mesh is then 0.97 eV. That gives a largest longitudinal e of 0.09 C/m² and d of 7.1 pC/N. That relaxation, and any run in PBEsol with phonons or Berry phases, count in this record's times, but not in its values.", "The remaining notes are on the crystal's structure and ground state.", "Learned potentials relaxed some other structures of this formula and put them higher, and DFT didn't calculate them, so one may still be lower.", "Without a U, the gap in r²SCAN of a compound with moments on an open d shell can be several times too narrow."]}, "run_times": {"this_property": ["r²SCAN finite-difference Γ-point phonons with their ground state (14 atoms, 192 k-points, spin-polarised): 7.3 min on 16 vCPUs (Intel Xeon).", "r²SCAN single point with Berry-phase polarisation (14 atoms, 6×6×6 k-mesh, spin-polarised): 46 s on 4 vCPUs (Intel Xeon).", "r²SCAN single point with Berry-phase polarisation, 16 runs (14 atoms, spin-polarised): from 25 s to 98 s (both of those: 7×7×7 k-mesh) on 16 vCPUs, summing to 14 min.", "HSE06 single point (14 atoms, 75 k-points, spin-polarised): 2.4 min on 16 vCPUs (Intel Xeon).", "HSE06 DFPT permittivity and Born charges with their ground state (14 atoms, 75 k-points, further k-points of its own for the field's response, spin-polarised): 8.5 min on 32 vCPUs (Intel Xeon).", "PBEsol+U single point, 6 runs (14 atoms, spin-polarised): from 9 s (3×3×3 k-mesh, light settings) to 51 s (6×6×6 k-mesh) on 4 vCPUs (Intel Xeon), summing to 2.5 min.", "PBEsol+U search for the lowest filling of the orbitals, 2 runs (14 atoms, 16 k-points, spin-polarised, light settings): 10 to 39 s each on 4 vCPUs (Intel Xeon).", "PBEsol+U relaxation (14 atoms, 5×5×5 k-mesh, spin-polarised, 8 steps): 15 s on 16 vCPUs (Intel Xeon).", "PBEsol+U single point with band energies (14 atoms, 192 k-points, bands at 68 k-points, spin-polarised): 27 s on 16 vCPUs (Intel Xeon).", "PBEsol+U single point with band energies, 2 runs (14 atoms, 192 k-points, spin-polarised): 36 s (bands at 11 k-points) and 38 s (bands at 15 k-points) on 4 vCPUs (Intel Xeon).", "PBEsol+U DFPT Γ-point phonons, permittivity and Born charges with their ground state (14 atoms, 5×5×5 k-mesh, further k-points of its own for the field's response, spin-polarised): 3.4 min on 16 vCPUs (Intel Xeon).", "PBEsol+U single point with Berry-phase polarisation, 3 runs (14 atoms, 6×6×6 k-mesh, spin-polarised): 49 to 80 s each on 4 vCPUs (Intel Xeon), summing to 3.5 min.", "PBEsol+U single point with Berry-phase polarisation, 2 runs (14 atoms, 6×6×6 k-mesh, spin-polarised): 27 to 40 s each on 16 vCPUs (Intel Xeon).", "Together these used 13 vCPU-hours."]}}